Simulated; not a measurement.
{"formula": "ScZr9Al2", "space_group": "P4/mmm", "property": "relaxed structure and formation energy", "method": {"name": "r²SCAN", "program": "dft", "known_error": "On alloys and other crystals with few anions or none in our tests, it missed measured formation enthalpies by 0.05 eV per atom and volumes by 1.5% on average. Its competing phases and elements may have used any of our builds. Put on one zero, their energies agreed within 0.13 meV per atom in nine of ten, but about one magnetic run in fifty ended in another state."}, "notes": ["A learned potential took the relaxation's first steps, and DFT finished it. No distortion of lower symmetry was looked for, except any that an order of spins or orbitals brings, so the crystal may be unstable against one.", "The hull is built from a list of measured and predicted phases of these elements, in the same method. Most of those were relaxed by a learned potential and then loosely by DFT, which in a few left the potential's cell as it was.", "In our tests the cohesive energies of 22 transition metals missed by 0.4 eV per atom on average, and a compound carries its elements' errors in proportion.", "The states at the Fermi level are averaged over about 0.1 eV.", "A label such as Zr1 counts that element's sites, in the structure's order.", "The formation energy is relative to hcp Sc (ferromagnetic in r²SCAN, unlike the real metal; the moments lower that metal by about 40 meV per Sc atom), ω-Zr (lower in r²SCAN than its usual form) and fcc Al.", "Our list of phases has no other structure of this formula, so none was compared."], "values": {"formation_energy_eV_per_atom": -0.173, "energy_above_hull_meV_per_atom": 39, "cohesive_energy_eV_per_atom": 5.37, "band_gap_eV": 0.0, "states_at_fermi_level_per_eV_per_atom": 1.04, "unenhanced_sommerfeld_coefficient_mJ_per_K2_per_mol_of_atoms": 2.46, "density_g_per_cm3": 5.83, "volume_Å3_per_atom": 21.84, "magnetic_order": "none", "dimensions_of_bonding": 3, "is_polar": false, "nearest_neighbours_Å": {"Zr–Zr": 3.08, "Zr–Al": 3.09, "Sc–Zr": 3.14}, "neighbours": {"Sc": "12 Zr (4 at 3.14 and 8 at 3.21 Å) [cuboctahedron]", "Zr1": "4 Sc at 3.14 Å and 8 Zr at 3.21 Å [cuboctahedron]", "Zr2": "8 Zr (4 at 3.08 and 4 at 3.14 Å) and 4 Al at 3.11 Å [cuboctahedron]", "Zr3": "8 Zr (4 at 3.08 and 4 at 3.12 Å) and 4 Al at 3.14 Å [cuboctahedron]", "Zr4": "2 Al at 3.09 Å, 8 Zr (2 at 3.12, 4 at 3.14 and 2 at 3.21 Å) and 2 Sc at 3.21 Å [cuboctahedron]", "Al": "12 Zr (4 at 3.09, 4 at 3.11 and 4 at 3.14 Å) [cuboctahedron]"}, "lowest_mixture_of_other_formulas": [{"formula": "Zr3Al", "space_group": "Pm-3m", "share_of_atoms": 0.605, "formation_energy_eV_per_atom": -0.309, "structure_is_from": "the Materials Project"}, {"formula": "ScZr8", "space_group": "P6/mmm", "share_of_atoms": 0.333, "formation_energy_eV_per_atom": -0.02, "structure_is_by_analogy": true}, {"formula": "Sc3Al", "space_group": "P6_3/mmc", "share_of_atoms": 0.062, "formation_energy_eV_per_atom": -0.295, "structure_is_from": "the Materials Project"}], "energy_above_that_mixture_meV_per_atom": 39}, "structure": {"cell": {"a": 4.436, "c": 13.317}, "sites": [["Sc", "1a", 0, 0, 0], ["Zr", "1c", 0.5, 0.5, 0], ["Zr", "2e", 0, 0.5, 0.5], ["Zr", "2h", 0.5, 0.5, 0.3391], ["Zr", "4i", 0, 0.5, 0.1746], ["Al", "2g", 0, 0, 0.3365]], "relaxed_in": "r²SCAN", "before_relaxation": {"source": "a calculated one from the Alexandria database", "space_group": "P4/mmm", "cell": {"a": 4.437, "c": 13.305}, "sites": [["Sc", "1a", 0, 0, 0], ["Zr", "1c", 0.5, 0.5, 0], ["Zr", "2e", 0, 0.5, 0.5], ["Zr", "2h", 0.5, 0.5, 0.3382], ["Zr", "4i", 0, 0.5, 0.1734], ["Al", "2g", 0, 0, 0.336]]}}, "notes_on_the_results": {"notes": ["The relaxed crystal is itself among the listed phases, one from Alexandria.", "No lower state came from starting with parallel or opposed spins."]}, "run_times": {"relaxation_and_ground_state": ["The learned potential PET-MAD, first guess at the structure, which DFT may not use (12 atoms): 15 s on 4 vCPUs (Intel Xeon).", "r²SCAN single point, 14 runs (12 atoms): from 9 s (128 k-points, light settings) to 91 s (128 k-points, spin-polarised, light settings) on 4 vCPUs, summing to 7.7 min.", "r²SCAN relaxation (12 atoms, 144 k-points, 6 steps): 27 s on 4 vCPUs (Intel Xeon 6975P-C).", "r²SCAN single point with band energies (12 atoms, 243 k-points, bands at 103 k-points): 18 s on 4 vCPUs (AMD EPYC 9R45).", "Together these used 35 vCPU-minutes."]}}